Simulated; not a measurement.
{"formula": "La4Sc", "space_group": "I4/mmm", "property": "optical response and colour of a metal", "method": {"name": "r²SCAN", "program": "dft", "known_error": "In our tests on 21 metals, its reflectance near 633 nm missed the measured one by 4 percentage points in the median, but by 19 to 28 in copper, TiN and AuAl₂, and in an earlier test by 38 in VN."}, "notes": ["The spectrum is that of independent particles, without local fields or spin–orbit coupling. The free electrons' damping isn't calculated, but taken as 0.1 eV. The transitions between bands are smeared by 0.1 eV, and their lifetimes, which would smooth peaks and dips, are left out.", "A reflectance is a flat surface's at normal incidence, and the colour is that of its mirror reflection in daylight. They and ε are means over polarisations. The film is free-standing and has that mean ε, and the sunlight is AM1.5G. The sphere is far smaller than the wavelength, and a value for a range is a mean over photon energy.", "These are the figures of the magnetic order that is given, and can change much with that order. The plasma energy and colour can be far off if the moments are false. r²SCAN misplaces the f levels of La, so the transitions from or to them are unreliable.", "The lowest plasmon is taken as the first energy at which ε₁ rises through zero with an ε₂ under 2, or under 5 if that zero is sharp. The strongest peak of energy loss can lie far higher. Over 8 eV ε₁ often grazes zero, so the plasmon can be many eV wide, and another zero could have counted. Its energy hasn't been tested against measurement.", "The remaining notes are on the crystal's structure and ground state.", "r²SCAN can give a metal moments that are too large, or that the real one lacks, and can choose the wrong order."], "structure": {"cell": {"a": 3.713, "c": 25.755}, "sites": [["La", "4e", 0, 0, 0.1971], ["La", "4e", 0, 0, 0.4063], ["Sc", "2a", 0, 0, 0]], "relaxed_in": "r²SCAN", "starting_structure": "a calculated one from the Alexandria database"}, "values": {"unscreened_plasma_energy_of_free_electrons_eV": 3.36, "least_unscreened_plasma_energy_over_polarisations_eV": 2.35, "polarisation_of_plasmon_and_onset": "across c", "lowest_plasmon_eV": 9.78, "interband_onset_eV": null, "reflectance_percent": {"450 nm": 67, "550 nm": 64, "633 nm": 66, "650 nm": 67}, "permittivity_at_633_nm": {"ε1": -11, "ε2": 23}, "interband_ε2": {"0.5 eV": 51, "0.75 eV": 43, "1 eV": 41, "1.25 eV": 43, "1.5 eV": 42, "2 eV": 22, "3 eV": 8.9, "5 eV": 3.2}, "plasmonic_quality_−ε1/ε2_at_633_nm": 0.48, "colour_CIELAB": {"L*": 85, "a*": 1, "b*": -2, "C*": 2}, "sunlight_absorbed_by_an_opaque_piece_percent": 34, "daylight_through_a_10_nm_film_percent": 20, "width_of_hyperbolic_range_eV": 0.0, "absorption_of_a_small_sphere_in_water_um2_per_um3": {"400 to 700 nm": 15, "700 to 1350 nm": 3.5}, "mean_interband_ε2_from_800_to_2500_nm": 44}, "ground_state": {"method": "r²SCAN", "program": "dft", "energy_above_hull_meV_per_atom": 23, "magnetic_order": "ferromagnetic"}, "notes_on_the_results": {"notes": ["The free electrons' plasma energy is 3.36 eV (3.8 across c and 2.4 along c). The plasmon is given for light polarised across c, where the crystal conducts best. That polarisation's ε₁ first rises through zero at 0.74 eV, but with an ε₂ of 45 that is too damped to count as a plasmon. The lowest zero that is sharp, or has little loss, is the plasmon at 9.78 eV.", "For light polarised across c, the ε₂ of the transitions between bands is already over 1 at 0.3 eV, the lowest energy that is looked at, so no onset is given. A clear window, in which it stays under 1 just above the plasmon, is looked for only where the plasmon lies under 5 eV.", "The absorption of a small sphere of it in water has no strong, clear peak between 0.5 and 5 eV, but rises to 164 μm² per μm³ by 5 eV. The sphere's plasmon needs ε₁ near −3.5 and a small ε₂.", "From 0.32 eV to 0.73 eV, ε₁ is negative for one polarisation and positive for another, and that is the widest of several such stretches. But to count as hyperbolic it has to be larger in size than ε₂ in both, and no such range is 0.05 eV wide. Within that stretch it comes nearest at 0.52 eV, where ε is −8.1 + 56i across c and 9.2 + 64i along c."]}, "run_times": {"this_property": ["r²SCAN single point with independent-particle optics (5 atoms, 484 k-points, 242-point k-mesh for the optics, 132 bands, k·p interpolation between the k-points, spin-polarised): 2.7 min on 4 vCPUs (AMD EPYC)."]}}